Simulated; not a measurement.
{"formula": "Ni3TiS4", "space_group": "P-43m", "property": "altermagnetism and spin splitting", "method": {"name": "r²SCAN", "program": "dft", "known_error": "Its classing of a given order agreed with a second analysis for all 137 antiferromagnets in our tests, so it is as sure as the calculated order and structure."}, "notes": ["The remaining notes are on the crystal's structure and ground state.", "Without a U, r²SCAN can turn an insulating sulfide or selenide with moments into a metal, as r²SCAN did GaV₄S₈ in our tests, though most such metals had no gap in HSE06 either.", "r²SCAN can give a metal moments that are too large, or that the real one lacks, and can choose the wrong order."], "caution": "The crystal's structure or ground state is in some doubt; see the notes after the results.", "structure": {"cell": {"a": 5.306}, "sites": [["Ni", "3c", 0, 0.5, 0.5], ["Ti", "1b", 0.5, 0.5, 0.5], ["S", "4e", 0.2537, 0.2537, 0.2537]], "relaxed_in": "r²SCAN", "starting_structure": "a calculated one from the Alexandria database"}, "values": {"is_altermagnet": false, "largest_spin_moment_within_a_sphere_μB": 0.89}, "ground_state": {"method": "r²SCAN", "program": "dft", "energy_above_hull_meV_per_atom": 115, "magnetic_order": "antiferromagnetic"}, "notes_on_the_results": {"notes": ["In the calculated order, spins are opposed in 1/3 of the Ni–Ni pairs at 3.75 Å and in 1/3 at 5.31 Å. The real crystal's pattern can be another.", "It isn't an altermagnet, since a translation takes one spin's atoms to the other's, which makes the two spins' bands the same at every k-point. None of the orders that were searched is one.", "The remaining notes are on the crystal's structure and ground state.", "In its magnetic order, a distortion strains the crystal by up to 1.4% and shifts atoms by up to 0.02 Å, which is averaged out in the structure that is given."]}}